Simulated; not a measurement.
{"formula": "Ru2ZnB", "space_group": "Cmcm", "property": "electric field gradients and quadrupole couplings", "method": {"name": "r²SCAN", "program": "dft", "known_error": "In our tests on 74 crystals, 83 quadrupole couplings of various elements lay typically 10% from the measured ones, and within 25% four times in five, though small ones can be far off."}, "notes": ["The gradients are for atoms at rest. Vzz is the tensor's principal value of largest size. A coupling is the size of eQVzz/h, for the isotope's tabulated quadrupole moment Q (Stone, IAEA, INDC(NDS)-0833, 2021)."], "caution": "Some of these results are doubtful; see the notes after them.", "structure": {"cell": {"a": 2.878, "b": 11.087, "c": 5.891}, "sites": [["Ru", "8f", 0, 0.1478, 0.0023], ["Zn", "4c", 0, 0.5022, 0.25], ["B", "4c", 0, 0.2882, 0.25]], "relaxed_in": "r²SCAN", "starting_structure": "a calculated one from the Alexandria database"}, "values": {"sites": {"Ru": {"Vzz_1e21_V_per_m2": -9.14, "asymmetry": 0.03, "isotope": "101Ru", "quadrupole_coupling_size_MHz": 102, "highest_NQR_line_MHz": 30.5}, "Zn": {"Vzz_1e21_V_per_m2": -0.72, "asymmetry": 0.6, "isotope": "67Zn", "quadrupole_coupling_size_MHz": 2.12, "highest_NQR_line_MHz": 0.599}, "B": {"Vzz_1e21_V_per_m2": 0.3, "asymmetry": 0.9, "Vzz_axis": "along a", "isotope": "11B", "quadrupole_coupling_size_MHz": 0.29, "highest_NQR_line_MHz": 0.164}}}, "ground_state": {"method": "r²SCAN", "program": "dft", "energy_above_hull_meV_per_atom": 17, "magnetic_order": "none"}, "notes_on_the_results": {"notes": ["By Löwdin's projections, B's p orbital along the axis of Vzz holds 0.80 electrons, and the two across it 0.89 each on average. These counts move charge from anions to cations, so they compare only between sites with like neighbours, and to about 0.03 electron. In our tests an imbalance of under 0.2 electron followed the gradient poorly.", "At Ru and Zn, a coarser mesh of k-points may change the gradient by up to a quarter, or by 0.04 × 10²¹ V/m² where it is small.", "Where the asymmetry is near 1, Vzz's sign and axis say little."]}, "run_times": {"this_property": ["r²SCAN single point with electric field gradients, 2 runs (8 atoms): 12 s (2,160 k-points) and 20 s (4,200 k-points) on 16 vCPUs (AMD EPYC).", "r²SCAN single point (8 atoms, 1,120 k-points): 34 s on 4 vCPUs (AMD EPYC).", "Together these used 11 vCPU-minutes."]}}